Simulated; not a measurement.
{"material": "amorphous As₄₄Se₅₆", "family": "selector and phase-change alloys", "design": {"base": "Se", "second": "As", "second_percent": 44, "third": null, "third_percent": 0, "fourth": null, "fourth_percent": 0}, "nominal_atomic_percent": {"As": 44.0, "Se": 56.0}, "method": "One cell of this glass, which learned potentials quenched from the melt and DFT then relaxed. One cell's values scatter about the glass's. The melts were cooled under a load, which was chosen to bring six trial glasses near their measured densities. So fast a quench leaves more disorder than a real glass has, and the composition may really crystallise or unmix. VASP then calculated the cells in r²SCAN+rVV10 at one k-point, without spin. A cell counts as relaxed if no force is over 0.15 eV/Å. A learned potential proposes how the ions follow a strain or a field, and directions in which it slides are pinned. That can leave one cell's modulus a fifth too high. The moduli are Voigt's averages, an upper bound. Neighbours are counted within 0.4 Å of the sum of their covalent radii but not across four-membered rings, and their means are over the atoms. The mean bond length averages each kind of bond's median. The formation energy is from the elements' crystals and molecules, whose runs had their own cutoff and k-meshes, with no correction. The electrons' responses are plain r²SCAN's. The spectrum is of independent electrons on a finer mesh, with the empty bands raised by HSE06's shift. Tauc's line is fitted where α is 100,000 to 400,000 per cm. The index is at 1550 nm, from that spectrum alone. The index leaves out the defects' absorption, below the Tauc gap or under 0.25 eV in r²SCAN. A nearly gapless cell's index can be a fifth from the others'.", "check_against_measurements": {"summary": "Against measurements on chalcogenide films and glasses, this method's mean error, and its root-mean-square error in a change, were: density 3% low and 4% (32 cases, and 1 with no value); Young's modulus 14% low and 20% (32 cases); index 7% high and 11% (18 cases); dielectric constant κ 4% high and 24% (8 cases, and 2 with no value); Tauc gap 22% low and 29% (27 cases). Over amorphous materials of all sorts, they were 1% high and 2% for 50 bond lengths, and 1% high and 13% for 53 coordination numbers. Between like materials the Tauc gap did no better than predicting no change. There were too few cases to judge dielectric constant κ. No formation energy or thermal conductivity was compared.", "properties": {"density": {"bar": "met", "least_change_taken_as_resolved": "10%"}, "Young's modulus": {"bar": "missed, with an error in a change of 20%, against a bar of 13% and 44% for predicting no change", "least_change_taken_as_resolved": "22%"}, "refractive index": {"bar": "missed, with an error in a change of 11%, against a bar of 3.5% and 22% for predicting no change", "least_change_taken_as_resolved": "13%"}, "mean bond length": {"bar": "missed, with an error in a change of 2.7% among films, against a bar of 2% and 22% for predicting no change", "least_change_taken_as_resolved": "4%"}, "mean coordination number": {"bar": "missed, with an error in a change of 13% (15% among films), against a bar of 10% and 69% for predicting no change", "least_change_taken_as_resolved": "17%"}}, "failed": {"Tauc gap, between like materials": "an error in a change of 29%, against a bar of 9% and 24% for predicting no change"}}, "atoms_in_the_cell": {"As": 44, "Se": 56}, "density_g_per_cm3": 4.468, "youngs_modulus_gpa": 17.014, "mean_coordination": 2.44, "mean_bond_length_angstrom": 2.435, "formation_energy_ev_per_atom": -0.037, "bulk_modulus_gpa": 13.363, "shear_modulus_gpa": 6.606, "failures": [], "structure_from_the_learned_potential": {"cubic_cell_side_angstrom": 14.189, "positions_angstrom": {"As": [[13.083, 13.176, 13.948], [13.867, 9.54, 1.508], [3.316, 8.304, 5.886], [4.022, 10.889, 3.821], [7.834, 10.754, 11.194], [7.793, 2.724, 9.386], [12.374, 11.791, 3.892], [6.939, 10.193, 0.393], [1.065, 12.873, 3.001], [1.48, 13.812, 6.998], [9.594, 8.243, 9.814], [14.164, 2.78, 9.616], [5.781, 13.364, 12.689], [12.868, 9.859, 8.507], [6.162, 13.98, 9.312], [9.021, 6.115, 13.956], [2.736, 7.853, 2.953], [10.536, 4.671, 4.346], [2.486, 6.026, 8.714], [2.19, 8.427, 8.048], [0.029, 6.467, 0.987], [12.382, 0.03, 8.603], [9.621, 7.352, 6.108], [14.02, 12.149, 11.063], [5.746, 8.061, 14.008], [9.385, 11.967, 5.851], [4.184, 2.917, 8.646], [10.87, 3.837, 10.269], [12.789, 3.302, 2.088], [3.129, 5.136, 11.537], [12.301, 0.892, 2.397], [6.727, 1.559, 6.141], [8.378, 7.854, 2.635], [6.041, 12.279, 4.499], [10.991, 2.796, 13.744], [3.966, 3.402, 0.67], [4.888, 1.022, 2.723], [13.772, 6.196, 11.032], [11.181, 0.997, 4.661], [4.301, 6.007, 5.719], [6.977, 6.396, 1.181], [1.295, 1.117, 0.615], [4.83, 8.205, 10.409], [4.371, 10.92, 8.269]], "Se": [[6.574, 13.56, 2.52], [9.795, 10.666, 9.756], [2.309, 7.274, 0.668], [10.559, 5.182, 6.682], [9.714, 13.415, 3.959], [10.571, 1.812, 11.559], [2.311, 1.983, 9.856], [0.468, 10.898, 4.26], [4.93, 8.96, 2.681], [11.691, 7.729, 8.768], [8.119, 7.823, 7.923], [13.137, 8.149, 13.807], [13.65, 7.656, 3.046], [7.953, 13.165, 11.601], [3.01, 1.841, 13.3], [11.637, 5.434, 11.925], [5.498, 2.685, 4.488], [0.017, 9.815, 10.512], [8.627, 4.755, 10.341], [4.873, 4.911, 13.271], [2.315, 4.958, 6.571], [10.358, 6.918, 1.624], [11.775, 10.673, 1.816], [1.502, 0.402, 4.69], [8.944, 10.102, 13.229], [2.858, 7.545, 11.617], [10.226, 14.126, 7.791], [11.211, 10.391, 5.484], [13.824, 5.045, 8.876], [2.854, 11.84, 6.567], [7.098, 3.65, 7.257], [0.986, 3.155, 1.932], [0.051, 8.511, 7.001], [7.846, 10.752, 4.247], [5.667, 2.716, 10.563], [0.905, 4.714, 12.458], [10.487, 0.749, 0.785], [4.328, 13.349, 10.723], [7.839, 6.549, 4.641], [13.569, 12.637, 7.123], [4.674, 0.766, 7.475], [3.609, 5.673, 3.423], [11.823, 12.372, 12.06], [5.294, 9.436, 6.596], [0.884, 11.872, 13.222], [4.952, 6.351, 8.86], [3.153, 12.213, 2.0], [13.324, 2.051, 7.512], [9.395, 2.524, 4.228], [13.8, 1.176, 13.094], [5.227, 11.059, 13.093], [6.57, 11.954, 8.093], [6.675, 7.497, 11.806], [6.044, 2.262, 1.032], [12.87, 4.007, 4.381], [8.873, 3.753, 0.234]]}}, "structure_relaxed_by_dft": {"cubic_cell_side_angstrom": 14.208, "positions_angstrom": {"As": [[13.049, 13.164, 13.896], [13.885, 9.567, 1.549], [3.253, 8.358, 5.937], [3.992, 10.828, 3.746], [7.855, 10.792, 11.203], [7.842, 2.739, 9.424], [12.403, 11.832, 3.912], [7.011, 10.184, 0.409], [1.062, 12.803, 2.926], [1.473, 13.832, 6.9], [9.539, 8.214, 9.793], [0.05, 2.779, 9.594], [5.845, 13.394, 12.74], [12.805, 9.827, 8.454], [6.212, 14.009, 9.38], [9.029, 6.135, 13.982], [2.709, 7.806, 2.968], [10.617, 4.662, 4.279], [2.38, 6.163, 8.851], [2.092, 8.555, 8.083], [14.144, 6.417, 1.045], [12.451, 0.124, 8.539], [9.548, 7.329, 6.09], [14.092, 12.091, 11.035], [5.748, 8.066, 14.043], [9.4, 12.016, 5.776], [4.26, 2.94, 8.611], [10.898, 3.91, 10.293], [12.839, 3.283, 2.076], [3.091, 5.263, 11.587], [12.374, 0.853, 2.324], [6.733, 1.563, 6.174], [8.263, 7.826, 2.678], [5.953, 12.242, 4.585], [11.111, 2.788, 13.697], [4.012, 3.374, 0.691], [4.907, 1.104, 2.782], [13.795, 6.221, 11.098], [11.225, 1.037, 4.582], [4.241, 6.039, 5.873], [6.955, 6.331, 1.165], [1.276, 1.071, 0.646], [4.796, 8.282, 10.486], [4.33, 11.032, 8.238]], "Se": [[6.594, 13.639, 2.725], [9.754, 10.64, 9.684], [2.297, 7.063, 0.727], [10.645, 5.21, 6.608], [9.854, 13.382, 3.827], [10.67, 1.827, 11.519], [2.4, 2.192, 9.979], [0.479, 10.834, 4.2], [4.942, 8.869, 2.709], [11.635, 7.704, 8.716], [8.047, 7.661, 7.945], [13.129, 8.112, 13.873], [13.657, 7.659, 3.082], [8.003, 13.233, 11.584], [3.12, 1.678, 13.444], [11.644, 5.494, 11.977], [5.416, 2.724, 4.615], [14.099, 9.739, 10.484], [8.636, 4.758, 10.437], [4.881, 4.896, 13.293], [2.243, 5.024, 6.744], [10.294, 7.161, 1.566], [11.798, 10.743, 1.812], [1.46, 0.355, 4.591], [8.999, 10.142, 13.216], [2.859, 7.681, 11.795], [10.316, 0.095, 7.717], [11.181, 10.37, 5.417], [13.778, 5.047, 8.951], [2.905, 11.915, 6.45], [7.146, 3.653, 7.288], [1.029, 3.187, 1.852], [0.005, 8.514, 6.933], [7.82, 10.774, 4.296], [5.682, 2.752, 10.566], [0.889, 4.734, 12.53], [10.579, 0.71, 0.671], [4.351, 13.411, 10.776], [7.849, 6.375, 4.623], [13.577, 12.671, 7.072], [4.697, 0.739, 7.531], [3.55, 5.64, 3.563], [11.856, 12.413, 11.949], [5.267, 9.473, 6.644], [0.819, 11.767, 13.233], [4.847, 6.415, 8.931], [3.181, 12.189, 1.947], [13.544, 2.097, 7.437], [9.412, 2.528, 4.123], [13.907, 1.131, 13.058], [5.302, 11.079, 13.127], [6.582, 11.969, 8.153], [6.667, 7.532, 11.839], [6.144, 2.355, 1.153], [12.914, 3.877, 4.409], [9.027, 3.768, 0.281]]}}, "run_times": ["melt and quench on a learned NEP in LAMMPS, and an anneal on PET-MAD-S 1.6, 6 runs (100 atoms): 860 to 1,856 s each on 4 vCPUs (AMD EPYC).", "r²SCAN+rVV10 relaxation in VASP, 6 runs (100 atoms): 531 to 1,775 s each on 16 vCPUs (AMD EPYC, Intel Xeon).", "r²SCAN response to a field in VASP, with no result: 99 s on 16 vCPUs (AMD EPYC).", "r²SCAN+rVV10 elastic constants in VASP, 6 runs (100 atoms): 519 to 1,074 s each on 16 vCPUs (AMD EPYC, Intel Xeon).", "HSE06 levels in VASP, 4 runs (100 atoms): 173 to 224 s each on 16 vCPUs (AMD EPYC, Intel Xeon).", "r²SCAN optical spectrum in VASP, 4 runs (100 atoms): 386 to 587 s each on 16 vCPUs (AMD EPYC, Intel Xeon).", "r²SCAN response to a field in VASP, 3 runs (100 atoms): 964 to 2,015 s each on 16 vCPUs (AMD EPYC, Intel Xeon).", "r²SCAN+rVV10 force constants in VASP, 3 runs (100 atoms): 445 to 616 s each on 16 vCPUs (AMD EPYC)."]}